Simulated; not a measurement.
{"material": "amorphous Al₈₂Hf₁₈ oxynitride with 36% N", "family": "amorphous high-κ oxides", "design": {"base": "Al", "second": "Hf", "second_percent": 18, "third": null, "third_percent": 0, "fourth": null, "fourth_percent": 0, "nitrogen": 36}, "nominal_atomic_percent": {"Al": 34.93, "Hf": 7.67, "N": 20.66, "O": 36.74}, "method": "One cell of this glass, which learned potentials quenched from the melt and DFT then relaxed. One cell's values scatter about the glass's. Springs kept the hot anions from pairing. So fast a quench leaves more disorder than a real glass has, and the composition may really crystallise or unmix. VASP then calculated the cells in r²SCAN+rVV10 at one k-point, without spin. A cell counts as relaxed if no force is over 0.15 eV/Å. A learned potential proposes how the ions follow a strain or a field, and directions in which it slides are pinned. That can leave one cell's modulus a fifth too high. The moduli are Voigt's averages, an upper bound. Neighbours are counted within 1.32 times the cation's usual distance to its three nearest anions, and their means are over the cations. The mean bond length averages each kind of bond's median. The formation energy is from the elements' crystals and molecules, whose runs had their own cutoff and k-meshes, with no correction. The electrons' responses are plain r²SCAN's. The spectrum is of independent electrons on a finer mesh, with the empty bands raised by HSE06's shift. Tauc's line is fitted where α is 30,000 to 200,000 per cm, and no gap is given where it ends well below the cells' lowest transitions. The index is at 633 nm, from ε∞ in a finite field, with that spectrum's dispersion.", "check_against_measurements": {"summary": "Against measurements on dense films and bulk glasses of oxides and oxynitrides, this method's mean error, and its root-mean-square error in a change, were: density 1% low and 5% (45 cases); Young's modulus 18% low and 21% (29 cases); index 1% high and 3% (34 cases); dielectric constant κ 3% low and 37% (76 cases); Tauc gap 13% low and 23% (31 cases, and 1 with no value). Over amorphous materials of all sorts, they were 1% high and 2% for 50 bond lengths, and 1% high and 13% for 53 coordination numbers. No formation energy or thermal conductivity was compared.", "properties": {"density": {"bar": "met", "least_change_taken_as_resolved": "12%"}, "Young's modulus": {"bar": "missed, with an error in a change of 21% (23% among films), against a bar of 11% and 64% for predicting no change", "least_change_taken_as_resolved": "26%"}, "refractive index": {"bar": "missed, with an error in a change of 4.1% among films, against a bar of 3.5% and 19% for predicting no change", "least_change_taken_as_resolved": "7%"}, "dielectric constant κ": {"bar": "missed, with an error in a change of 37% (45% among films), against a bar of 15% and 90% for predicting no change", "least_change_taken_as_resolved": "57%"}, "Tauc gap": {"bar": "missed, with an error in a change of 23%, against a bar of 9% and 39% for predicting no change", "least_change_taken_as_resolved": "26%"}, "mean bond length": {"bar": "missed, with an error in a change of 2.7% among films, against a bar of 2% and 22% for predicting no change", "least_change_taken_as_resolved": "4%"}, "mean coordination number": {"bar": "missed, with an error in a change of 13% (15% among films), against a bar of 10% and 69% for predicting no change", "least_change_taken_as_resolved": "17%"}}}, "atoms_in_the_cell": {"Al": 34, "Hf": 7, "N": 20, "O": 35}, "density_g_per_cm3": 4.619, "youngs_modulus_gpa": 179.287, "mean_coordination": 4.537, "mean_bond_length_angstrom": 1.893, "formation_energy_ev_per_atom": -2.575, "static_dielectric_constant": 12.313, "refractive_index": 1.948, "tauc_gap_ev": 4.402, "bulk_modulus_gpa": 154.687, "shear_modulus_gpa": 68.596, "electronic_dielectric_constant": 3.682, "hse06_gap_between_levels_at_gamma_ev": 4.235, "failures": [], "structure_from_the_learned_potential": {"cubic_cell_side_angstrom": 10.262, "positions_angstrom": {"Al": [[9.866, 3.651, 8.331], [8.716, 0.793, 9.094], [5.487, 7.531, 2.495], [5.417, 8.867, 8.235], [7.933, 9.296, 6.352], [2.641, 4.582, 3.072], [8.274, 8.055, 8.708], [1.473, 5.489, 6.477], [0.576, 6.624, 9.346], [5.553, 1.462, 9.715], [0.309, 3.111, 5.255], [6.138, 6.519, 9.909], [0.393, 10.234, 4.528], [3.517, 6.746, 4.729], [2.153, 0.856, 2.261], [0.512, 6.128, 3.625], [4.07, 2.837, 1.376], [8.943, 1.169, 1.942], [7.053, 9.291, 0.635], [2.742, 8.01, 7.282], [4.455, 2.323, 4.268], [3.4, 6.675, 9.896], [5.713, 8.283, 4.973], [3.462, 9.725, 4.5], [4.039, 1.339, 7.174], [1.643, 9.358, 9.706], [7.484, 5.696, 7.151], [7.082, 3.929, 1.25], [5.38, 0.379, 2.421], [5.906, 4.922, 4.198], [7.573, 1.587, 4.371], [8.623, 3.97, 3.242], [10.105, 7.557, 6.471], [8.473, 8.739, 3.287]], "Hf": [[1.663, 8.179, 2.198], [7.221, 2.625, 6.88], [0.745, 0.584, 7.315], [8.649, 6.505, 1.505], [0.336, 3.561, 1.16], [4.567, 4.845, 7.353], [2.511, 3.212, 9.307]], "N": [[8.451, 7.199, 7.131], [3.919, 1.538, 2.666], [10.004, 7.745, 2.786], [5.27, 6.654, 4.117], [8.794, 2.984, 4.765], [10.106, 9.352, 6.051], [8.602, 2.921, 1.559], [6.634, 8.219, 9.486], [2.349, 6.465, 3.222], [3.499, 8.337, 5.662], [7.118, 4.898, 2.841], [1.196, 6.955, 7.625], [4.915, 9.168, 3.392], [2.473, 3.788, 1.36], [1.821, 7.533, 0.115], [7.268, 8.06, 2.001], [3.386, 5.013, 9.017], [3.226, 5.491, 6.034], [9.899, 5.087, 2.423], [1.883, 9.822, 3.56]], "O": [[6.069, 5.855, 8.267], [4.038, 7.723, 8.527], [6.115, 8.744, 6.641], [9.372, 1.913, 7.752], [8.268, 9.693, 8.088], [4.936, 0.324, 8.311], [5.085, 2.833, 7.34], [7.122, 1.796, 8.864], [7.544, 8.572, 4.727], [8.275, 4.209, 7.717], [2.459, 1.946, 7.667], [9.326, 7.413, 9.992], [4.793, 6.779, 0.857], [7.017, 0.943, 2.838], [0.567, 1.651, 1.994], [0.596, 2.67, 9.574], [5.719, 3.002, 0.756], [9.22, 0.129, 3.438], [0.253, 6.247, 5.327], [4.264, 4.036, 3.698], [0.199, 0.018, 9.224], [2.246, 9.568, 8.023], [6.422, 4.833, 5.98], [2.262, 9.931, 0.965], [0.082, 4.955, 9.63], [3.815, 1.957, 10.051], [3.897, 1.031, 5.418], [1.382, 4.035, 4.199], [6.112, 2.589, 4.792], [7.525, 0.8, 5.957], [0.858, 1.457, 5.413], [5.674, 0.139, 0.692], [0.648, 3.971, 6.884], [8.424, 0.176, 0.541], [7.361, 5.417, 0.262]]}}, "structure_relaxed_by_dft": {"cubic_cell_side_angstrom": 10.263, "positions_angstrom": {"Al": [[9.864, 3.65, 8.332], [8.72, 0.792, 9.101], [5.478, 7.536, 2.502], [5.411, 8.871, 8.243], [7.938, 9.295, 6.359], [2.651, 4.581, 3.065], [8.268, 8.046, 8.71], [1.483, 5.484, 6.485], [0.565, 6.63, 9.348], [5.55, 1.462, 9.71], [0.318, 3.112, 5.252], [6.127, 6.512, 9.896], [0.388, 10.24, 4.532], [3.523, 6.738, 4.732], [2.155, 0.858, 2.266], [0.517, 6.138, 3.617], [4.076, 2.84, 1.368], [8.941, 1.169, 1.943], [7.051, 9.291, 0.637], [2.739, 8.02, 7.288], [4.464, 2.328, 4.271], [3.392, 6.676, 9.898], [5.709, 8.288, 4.988], [3.461, 9.724, 4.506], [4.035, 1.342, 7.179], [1.645, 9.37, 9.713], [7.483, 5.691, 7.147], [7.086, 3.931, 1.246], [5.377, 0.381, 2.42], [5.916, 4.931, 4.189], [7.586, 1.576, 4.371], [8.631, 3.972, 3.237], [10.106, 7.552, 6.465], [8.469, 8.744, 3.29]], "Hf": [[1.668, 8.183, 2.203], [7.234, 2.621, 6.871], [0.75, 0.593, 7.322], [8.621, 6.489, 1.52], [0.337, 3.555, 1.174], [4.579, 4.835, 7.347], [2.493, 3.229, 9.313]], "N": [[8.451, 7.2, 7.124], [3.918, 1.54, 2.666], [10.002, 7.755, 2.786], [5.28, 6.659, 4.126], [8.797, 2.982, 4.764], [10.11, 9.346, 6.051], [8.603, 2.923, 1.571], [6.63, 8.217, 9.491], [2.358, 6.468, 3.217], [3.503, 8.334, 5.667], [7.14, 4.931, 2.826], [1.201, 6.957, 7.627], [4.901, 9.169, 3.389], [2.478, 3.789, 1.349], [1.814, 7.539, 0.12], [7.26, 8.067, 2.01], [3.405, 5.015, 9.017], [3.232, 5.47, 6.028], [9.904, 5.101, 2.419], [1.879, 9.822, 3.566]], "O": [[6.067, 5.872, 8.249], [4.031, 7.735, 8.538], [6.117, 8.756, 6.652], [9.367, 1.912, 7.748], [8.285, 9.685, 8.095], [4.927, 0.323, 8.317], [5.085, 2.823, 7.345], [7.122, 1.787, 8.863], [7.54, 8.583, 4.731], [8.269, 4.207, 7.731], [2.452, 1.95, 7.674], [9.312, 7.396, 9.993], [4.79, 6.777, 0.855], [7.011, 0.946, 2.839], [0.565, 1.646, 2.006], [0.575, 2.661, 9.585], [5.725, 2.996, 0.756], [9.211, 0.141, 3.451], [0.278, 6.249, 5.322], [4.284, 4.038, 3.682], [0.205, 0.031, 9.235], [2.24, 9.575, 8.023], [6.424, 4.822, 5.976], [2.258, 9.93, 0.975], [0.102, 4.95, 9.616], [3.817, 1.975, 10.039], [3.899, 1.033, 5.42], [1.389, 4.01, 4.172], [6.121, 2.577, 4.804], [7.538, 0.792, 5.961], [0.859, 1.454, 5.42], [5.676, 0.144, 0.69], [0.643, 3.97, 6.879], [8.425, 0.17, 0.544], [7.354, 5.415, 0.249]]}}, "run_times": ["melt and quench on the learned potential PET-MAD-S 1.6 (with VASP's single points, to correct its pressure), 6 runs (96 to 101 atoms): 5,353 to 6,834 s each on 4 vCPUs (AMD EPYC).", "r²SCAN+rVV10 relaxation in VASP, 6 runs (96 to 101 atoms): 257 to 430 s each on 16 vCPUs (AMD EPYC, Intel Xeon).", "r²SCAN response to a field in VASP, 4 runs (96 to 101 atoms): 538 to 1,057 s each on 16 vCPUs (AMD EPYC).", "r²SCAN+rVV10 force constants in VASP, 4 runs (96 to 101 atoms): 401 to 855 s each on 16 vCPUs (AMD EPYC, Intel Xeon).", "r²SCAN+rVV10 elastic constants in VASP, 6 runs (96 to 101 atoms): 590 to 1,355 s each on 16 vCPUs (AMD EPYC, Intel Xeon).", "HSE06 levels in VASP, 4 runs (96 to 101 atoms): 133 to 238 s each on 16 vCPUs (AMD EPYC).", "r²SCAN optical spectrum in VASP, 4 runs (96 to 101 atoms): 342 to 1,215 s each on 16 vCPUs (AMD EPYC)."]}